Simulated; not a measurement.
{"formula": "La2Rh3Au4", "space_group": "Fmmm", "property": "dilute substitutional solute", "of": {"solute": "Pt"}, "method": {"name": "r²SCAN supercell, relaxed in a fixed cell and corrected for its strain", "program": "dft", "known_error": "In pure non-magnetic metals, plain r²SCAN missed 22 measured heats of solution by 0.13 eV on average and up to 0.5, 32 changes of volume by 0.6 Å³ and up to 3.8, with transition metals' the worst, and 18 bindings with a vacancy by 0.07 eV and up to 0.2, and all three heats at saturation were 0.3 to 0.7 eV too high; no compound was checked; no magnet was checked in this functional."}, "notes": ["One atom of Pt took the place of one of Rh or Au or La in a ferromagnetic supercell of 54 atoms that repeats every 9.3 Å, and the atoms were relaxed in the fixed cell. Each of four unlike sites was calculated.", "An element's sites are numbered in the order in which the structure lists them.", "The values leave out spin–orbit coupling.", "The remaining notes are on the crystal's structure and ground state.", "The magnetic orders were compared without spin–orbit coupling, which is strong on Rh, and can change which is lowest.", "r²SCAN can give a metal moments that are too large, or that the real one lacks, and can choose the wrong order."], "caution": "The crystal's structure or ground state is in some doubt; see the notes after the results.", "structure": {"cell": {"a": 5.435, "b": 9.311, "c": 13.928}, "sites": [["La", "8i", 0, 0, 0.3745], ["Rh", "4a", 0, 0, 0], ["Rh", "8e", 0.25, 0.25, 0], ["Au", "16m", 0, 0.1625, 0.1686]], "relaxed_in": "r²SCAN", "starting_structure": "a guess, made by putting other elements into another crystal's structure, and relaxing or resizing it with learned potentials"}, "values": {"replaces": "Rh", "site": ["Rh", "8e", 0.25, 0.25, 0], "heat_of_solution_from_its_element_eV": -0.81, "chemical_potential_of_the_replaced_atom_for_that_heat_from_its_element_eV": -0.08, "heat_of_solution_at_saturation_eV": -0.04, "change_of_volume_Å3_per_solute_atom": 1.2}, "ground_state": {"method": "r²SCAN", "program": "dft", "energy_above_hull_meV_per_atom": 0, "magnetic_order": "ferromagnetic", "kind_of_order_is_decided_in_this_method": false}, "notes_on_the_results": {"notes": ["Its heat of solution on Rh2 is −0.81 eV, counted from fcc Pt (space group Fm-3m), so dissolving it gives off heat. That is for the growth of the host that favours the solute most, with a chemical potential, counted from the element at 0 K, of −0.08 eV for Rh, in equilibrium with solid LaAu₃ from our own calculations and solid LaRh₂ from the Materials Project. The heat would be −0.62 eV on Rh1, −0.55 eV on Au and 1.92 eV on La, in the growth that favours each. So those differences needn't be site preferences. The Pt prefers the site of Rh2 to that of Au by 0.26 eV where the host is grown poorest in Rh or Au or La. At saturation the heat on Rh2 is −0.04 eV, with chemical potentials, counted from the elements at 0 K, of −0.69 eV for Pt and 0.00 eV for Rh, in equilibrium with elemental Rh, solid La₁₄Au₅₁ from the Materials Project and solid LaRh₂Pt from OQMD. That heat depends on how stable solid LaRh₂Pt really is, for which only a predicted structure was used. With little or no cost even then, it may dissolve far beyond the dilute limit, or form a compound that isn't listed.", "With the Pt on Rh2, relaxing moves the nearest atoms: 4 Rh by 0.03 Å outwards; 4 Au by 0.03 Å outwards; 4 La by 0.01 Å inwards. The Pt stays on the site, and as nearest neighbours has 4 Rh at 2.72 to 2.75 Å, 4 Au at 2.86 Å and 4 La at 3.21 Å. By the cell's stress and the host's bulk modulus, each atom of Pt would swell the crystal by 1.2 Å³, or 6% of a mean atom's volume. The Pt has next to no moment. It changes the crystal's net moment by −1.38 μB.", "On Rh1 the Pt would change the volume by +1.5 Å³, has next to no moment, and has 4 Rh at 2.72 Å, 4 Au at 2.82 Å and 4 La at 3.23 Å. On Au it would change the volume by −1.5 Å³, has next to no moment, and has 3 Rh at 2.75 Å, 4 Au at 2.79 to 3.17 Å and 4 La at 3.11 to 3.25 Å. On La it would change the volume by −10.1 Å³, ends 0.55 Å off the site, has a moment of 0.12 μB along the host's, and has 1 La at 2.86 Å, 6 Rh at 2.88 to 2.96 Å and 6 Au at 3.02 to 3.34 Å.", "No site between the atoms was calculated. Each cell was relaxed again after the Pt had been pushed 0.3 Å off its place, so that no symmetry could hold it. That gained no more than 0.02 eV. A lower form may still have been missed. Zero-point motion and the entropy of vibrations are left out.", "The remaining notes are on the crystal's structure and ground state.", "The magnetic order is undecided, since the lowest states are too close to rank with confidence."]}, "run_times": {"this_property": ["Choice of a supercell: 2 s on 16 vCPUs (Intel Xeon).", "r²SCAN single point, 15 runs (spin-polarised): from 52 s (54 atoms, 3×3×3 k-mesh) to 22 min (54 atoms, 160 k-points) on 16 vCPUs, summing to 70 min.", "r²SCAN relaxation in a fixed cell, 12 runs (54 atoms, 3×3×3 k-mesh, spin-polarised): from 85 s (3 steps) to 10 min (7 steps) on 16 vCPUs, summing to 51 min.", "Together these used 32 vCPU-hours.", "Its runs, timed or not, include those on the perfect crystal, but not any shared ones behind its elements' energies and its competing phases."]}}